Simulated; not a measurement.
{"series": "Ir through openings in monolayer 1T-PtSe₂", "what_changes": "the opening", "about": "These values are gathered from the members' own records, and the series may have further members that aren't given here. A pair of members is compared in the methods that have both. The methods disagree on it if two put it in opposite orders, each by more than any stated margin, and it's otherwise too close to tell if one is within that margin. Signs are counted likewise. A percentage is null where the mean size is within the margin. Agreement between methods doesn't show that they're right.", "quantities": [{"quantity": "the barrier for one neutral atom to pass through, from where it lands on the upper face (0 where it falls into the opening; a low one can hide a deep trap, as it leaves out the energy to get away), in eV", "methods_and_checks": ["Plane-wave PAW DFT in our DFT code, on a neutral, free-standing sheet. r²SCAN+rVV10 (in TaS₂ and NbS₂, rev-vdW-DF2) relaxed the minima and paths, which the learned potential PET-MAD-S 1.6 proposed, and the other functionals are single points at its structures. The barriers are unchecked, as we found no measured one for a metal's passage through a known opening. Against related measurements, mostly on supported sheets or bulk crystals, r²SCAN+rVV10 missed two of our marks. Taking a top under the free atom's energy plus 0.3 eV as passable, it gave 4 of 5 reported outcomes (3 of them inferred with DFT's help), but not the only one that was blocked, Au at bilayer silica. For K on graphene it gave a binding 46% (0.46 eV) stronger, and a height just over 7% lower, than those on graphite, against marks of 25% and 7%. It met our marks on 6 bond lengths in graphene's holes (1.2% off on average; 4 are EXAFS fits of N-doped carbon powders) and on adatoms' sites and magnetism (5 of 6 right, but not Co's site). The search can miss a lower path or minimum. A second one, with other random starts and twice the effort, moved 5 of 58 random cases' barriers by over 0.1 eV: one down by 0.4 eV (53%), and four up by 8 to 14%. Another learned potential led DFT to a barrier over 0.1 eV lower in 2 of 27 (by 4 to 5%), and to such a deeper minimum in 1 of 28 (by 7% of its binding). Cells about twice as large moved 10 barriers by 0.05 eV on average (1.5% of their mean, but 45% of the smallest), and their binding energies by up to 7%, though the cases that depend most on the k-mesh weren't among them. In 4 cases VASP, on the same structures, differed by up to 0.02 eV in the barrier (at most 8%) and up to 0.13 eV in the binding energy (29% of that one)."], "members": [{"member": "no defect", "note": "A trap lies on the path, out of which the atom has to climb about 1.5 eV in r²SCAN+rVV10, more than the barrier from above. The finer k-mesh moved r²SCAN+rVV10's barrier from 0.77 to 1.05 eV, so it probably depends on the cell's size too.", "r²SCAN+rVV10": 1.05, "HSE06+rVV10": 0.91, "rev-vdW-DF2": 0.79, "RPBE": 0.92}, {"member": "one Pt vacancy", "note": "A trap lies on the path, out of which the atom has to climb about 3.8 eV in r²SCAN+rVV10, more than the barrier from above. On the way from below the atom meets a trap, out of which it has to climb about 3.9 eV in r²SCAN+rVV10, more than the barrier from that side. The highest hop stays outside the sheet, on one face, so the crossing itself is easier than the barrier. The finer k-mesh moved r²SCAN+rVV10's binding energy from 9.75 to 10.17 eV, so it probably depends on the cell's size too.", "r²SCAN+rVV10": 0.09, "HSE06+rVV10": 0.22, "rev-vdW-DF2": 0.06, "RPBE": 0.09}, {"member": "one Se vacancy in the upper face", "note": "On the way from below the atom meets a trap, out of which it has to climb about 0.8 eV in r²SCAN+rVV10, more than the barrier from that side. In r²SCAN+rVV10 the cell's moment is 1 μB at the upper landing and 3 at the top, so the barrier assumes that the spin changes freely on the way. The finer k-mesh moved r²SCAN+rVV10's barrier from 3.06 to 3.31 eV, so it probably depends on the cell's size too.", "r²SCAN+rVV10": 3.31, "HSE06+rVV10": 3.47, "rev-vdW-DF2": 2.87, "RPBE": 2.56}, {"member": "two Se vacancies, one in each face and as close as they can be", "r²SCAN+rVV10": 1.19, "HSE06+rVV10": 1.31, "rev-vdW-DF2": 1.03, "RPBE": 1.05}], "agreement": {"margin": 0.1, "all methods": {"on_each_member's_sign": {"disagree": 0, "too_close_to_tell": 1}, "on_each_pair's_order": {"agree": 6, "disagree": 0}}, "HSE06+rVV10 against r²SCAN+rVV10": {"on_each_member's_sign": {"disagree": 0, "too_close_to_tell": 1}, "on_each_pair's_order": {"agree": 6, "disagree": 0}, "mean_difference": 0.0675, "mean_absolute_difference_as_percent_of_the_mean_size": 9.8, "mean_absolute_difference_in_changes_between_members_as_percent_of_their_mean_size": 9.3}, "rev-vdW-DF2 against r²SCAN+rVV10": {"on_each_member's_sign": {"disagree": 0, "too_close_to_tell": 1}, "on_each_pair's_order": {"agree": 6, "disagree": 0}, "mean_difference": -0.222, "mean_absolute_difference_as_percent_of_the_mean_size": 15.8, "mean_absolute_difference_in_changes_between_members_as_percent_of_their_mean_size": 13.6}, "RPBE against r²SCAN+rVV10": {"on_each_member's_sign": {"disagree": 0, "too_close_to_tell": 1}, "on_each_pair's_order": {"agree": 6, "disagree": 0}, "mean_difference": -0.255, "mean_absolute_difference_as_percent_of_the_mean_size": 18.1, "mean_absolute_difference_in_changes_between_members_as_percent_of_their_mean_size": 23.1}}}, {"quantity": "the atom's binding energy in the deepest minimum that was found at the opening with the sheet's atoms in their places, from the free atom (positive where it binds), in eV", "methods_and_checks": ["Plane-wave PAW DFT in our DFT code, on a neutral, free-standing sheet. r²SCAN+rVV10 (in TaS₂ and NbS₂, rev-vdW-DF2) relaxed the minima and paths, which the learned potential PET-MAD-S 1.6 proposed, and the other functionals are single points at its structures. The barriers are unchecked, as we found no measured one for a metal's passage through a known opening. Against related measurements, mostly on supported sheets or bulk crystals, r²SCAN+rVV10 missed two of our marks. Taking a top under the free atom's energy plus 0.3 eV as passable, it gave 4 of 5 reported outcomes (3 of them inferred with DFT's help), but not the only one that was blocked, Au at bilayer silica. For K on graphene it gave a binding 46% (0.46 eV) stronger, and a height just over 7% lower, than those on graphite, against marks of 25% and 7%. It met our marks on 6 bond lengths in graphene's holes (1.2% off on average; 4 are EXAFS fits of N-doped carbon powders) and on adatoms' sites and magnetism (5 of 6 right, but not Co's site). The search can miss a lower path or minimum. A second one, with other random starts and twice the effort, moved 5 of 58 random cases' barriers by over 0.1 eV: one down by 0.4 eV (53%), and four up by 8 to 14%. Another learned potential led DFT to a barrier over 0.1 eV lower in 2 of 27 (by 4 to 5%), and to such a deeper minimum in 1 of 28 (by 7% of its binding). Cells about twice as large moved 10 barriers by 0.05 eV on average (1.5% of their mean, but 45% of the smallest), and their binding energies by up to 7%, though the cases that depend most on the k-mesh weren't among them. In 4 cases VASP, on the same structures, differed by up to 0.02 eV in the barrier (at most 8%) and up to 0.13 eV in the binding energy (29% of that one)."], "members": [{"member": "no defect", "note": "In r²SCAN+rVV10 a minimum with an atom of the sheet out of its place lies 0.37 eV deeper. In its deepest minimum the guest has taken the site of one Pt, which it has pushed 2.1 Å away. That minimum still counts, as that atom keeps at least half of its bonds. The finer k-mesh moved r²SCAN+rVV10's barrier from 0.77 to 1.05 eV, so it probably depends on the cell's size too.", "r²SCAN+rVV10": 4.43, "HSE06+rVV10": 4.14, "rev-vdW-DF2": 4.73, "RPBE": 3.74}, {"member": "one Pt vacancy", "note": "The finer k-mesh moved r²SCAN+rVV10's binding energy from 9.75 to 10.17 eV, so it probably depends on the cell's size too.", "r²SCAN+rVV10": 10.17, "HSE06+rVV10": 10.26, "rev-vdW-DF2": 9.74, "RPBE": 8.62}, {"member": "one Se vacancy in the upper face", "note": "The finer k-mesh moved r²SCAN+rVV10's barrier from 3.06 to 3.31 eV, so it probably depends on the cell's size too.", "r²SCAN+rVV10": 5.72, "HSE06+rVV10": 5.59, "rev-vdW-DF2": 5.6, "RPBE": 4.43}, {"member": "two Se vacancies, one in each face and as close as they can be", "note": "In r²SCAN+rVV10 a minimum with an atom of the sheet out of its place lies 1.09 eV deeper.", "r²SCAN+rVV10": 5.95, "HSE06+rVV10": 5.75, "rev-vdW-DF2": 6.02, "RPBE": 4.89}], "agreement": {"margin": 0.1, "all methods": {"on_each_member's_sign": {"agree": 4, "disagree": 0}, "on_each_pair's_order": {"agree": 6, "disagree": 0}}, "HSE06+rVV10 against r²SCAN+rVV10": {"on_each_member's_sign": {"agree": 4, "disagree": 0}, "on_each_pair's_order": {"agree": 6, "disagree": 0}, "mean_difference": -0.133, "mean_absolute_difference_as_percent_of_the_mean_size": 2.7, "mean_absolute_difference_in_changes_between_members_as_percent_of_their_mean_size": 6.9}, "rev-vdW-DF2 against r²SCAN+rVV10": {"on_each_member's_sign": {"agree": 4, "disagree": 0}, "on_each_pair's_order": {"agree": 6, "disagree": 0}, "mean_difference": -0.045, "mean_absolute_difference_as_percent_of_the_mean_size": 3.5, "mean_absolute_difference_in_changes_between_members_as_percent_of_their_mean_size": 13.6}, "RPBE against r²SCAN+rVV10": {"on_each_member's_sign": {"agree": 4, "disagree": 0}, "on_each_pair's_order": {"agree": 6, "disagree": 0}, "mean_difference": -1.15, "mean_absolute_difference_as_percent_of_the_mean_size": 17.5, "mean_absolute_difference_in_changes_between_members_as_percent_of_their_mean_size": 16.1}}}]}